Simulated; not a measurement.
{"property": "capture of carriers at a defect's level", "host": "β-Ga₂O₃", "formula": "Ga2O3", "space_group": "C2/m", "defect": "Mg on a site of Ga next to Zn on a site of Ga", "symbol": "Mg_Ga–Zn_Ga", "level": "(+1/0)", "lies_on": "site 1 of Ga's 2 kinds (4 O at a mean 1.84 Å in the crystal) and site 2 of Ga's 2 kinds (6 O at a mean 2.00 Å in the crystal)", "method": "Every value is calculated by DFT, and not measured, in our plane-wave PAW DFT code. Each is under its method's name: the screened hybrid HSE06; DD-r²SCAN, which is r²SCAN with a share of 1/ε∞ = 0.265 of unscreened exact exchange; the middle-range hybrid HISS; or plain r²SCAN, whose gap is too narrow. The cell has 170 sites, on r²SCAN's lattice, with one mean-value k-point and smooth cutoffs centred on 510 eV (HSE06 and HISS) and 540 eV (DD-r²SCAN and r²SCAN). Each charge's start came from a search of many sites, shapes and spins in r²SCAN and HSE06, on an earlier build. HSE06 relaxed those starts. To find two states that a downhill path joins, one charge's structure is then given the other charge and relaxed. Each method relaxed both states at those spins, and followed each along the line through the minima, with closed shells kept unpolarised. Lower electronic states were searched for at both minima's structures, and not at the other points. The points take a looser SCF tolerance than the default, which moved a test's energy by under 0.2 meV. Where the carrier leaves its orbital on the defect, the difference of the two curves is extended as a straight line. Levels have Kumagai and Oba's correction (Phys. Rev. B 89, 195205), and count from that method's own band edges. The ions beyond the cell are added, as a second vibration that a point charge displaces, to the relaxation energies, Huang–Rhys factors, light, barriers and cross-sections. Cross-sections follow Alkauskas, Yan and Van de Walle (Phys. Rev. B 90, 075202), on each method's anharmonic curves. All take HSE06's electron–phonon coupling with the bands within 26 meV of the edge, uncorrected for the cell's charge, and a point charge's Sommerfeld factor at HSE06's harmonic mean mass. That analysis is by our own code. There is no spin–orbit coupling, dispersion term, vibrational entropy or narrowing of the gap by vibrations.", "lab_check": {"result": "This kind missed most of the marks that were set before it was compared with measurements. Only its levels passed. The figures are HSE06's, mostly for Si, Ge and GaN, and no gate oxide or silicon nitride was checked.", "levels": "Passed in HSE06 and DD-r²SCAN, and missed in the other two. 55 of 57 were found, and missed by 0.13 eV on average (10% of the gap), and by up to 0.67. DD-r²SCAN's missed by 0.13, HISS's by 0.18 and r²SCAN's by 0.28. Differences within a host missed by 0.14 eV, which is 90% of their mean size, though those over 0.2 eV had the right sign in 93% of pairs. The only three in oxides (Ga₂O₃ and ZnO) were all about 0.4 eV too shallow (34 to 71% of their depth). HSE06's gaps of GaN and AlN are 8% too narrow, and the other hybrids' 5 to 16% too wide. Oxides' gaps may be further off.", "relaxation_energies": "Missed. 20 were too large by 0.17 eV on average (53% of the measured mean), as an offset and not a factor, and the other hybrids' were larger still. In GaN about 0.07 eV of that comes from how the measured ones are defined. Changes within a host were good to 28%, and those over 0.1 eV had the right sign in 96% of pairs. Ten phonon energies were 37% too low, largely as they leave out the ions beyond the cell.", "light": "Missed. All 16 energies were too low, by 0.45 eV on average (17%; DD-r²SCAN's missed by 12% and HISS's by 11%) and by up to 1.3 in ZnO, though changes over 0.2 eV within a host all had the right sign. Ten widths in GaN were within 11% on average, but their order was unreliable.", "cross_sections": "Missed badly. 30 of 44 got a value. The 16 that release under three times their relaxation energy were off by a median factor of 10, and by up to 10⁵. The other 14 were off by a median factor of about 6,000, and by up to 10¹⁰ or more, nearly all too low, as were all 7 at attractive centres.", "barriers": "Missed. The cross-sections' own had a value for only 11, which missed by 0.02 eV on average, or as much as their size. Of the 16 classical barriers on the curves, 8 were under 0.1 eV, and the rest were 0.12 to 2.3 eV. So a high barrier or a small cross-section here doesn't show that the real capture is slow."}, "known_error": "A random sample, of 69 levels of 25 defects, was repeated in HSE06 in a cell about twice as large, at one k-point. In gaps over 2 eV the levels moved by 0.3% of the gap on average, the relaxation energies by 1.5% of their mean and the barriers by 5% of theirs. In narrower gaps those were 1.3%, 7% and 27%, the last mostly in a few cases. Cross-sections typically moved under twofold, but at worst by over 10⁵ (in Ge). By the later, fuller set of those repeats, about one in nine distances between the minima, and one in seven Huang–Rhys factors, moved by 10% or more. Searching 26 crossings in all coordinates changed their barriers by about 20% of their mean, and lowered 5 by over 0.1 eV. In a small cell, VASP's HSE06 repeated 172 sums of the two relaxation energies to 0.3% of their mean in the wider gaps, and to 0.5% in the narrower. In one more it ended in another electronic state, and was 55% higher. A barrier that rests on an extended curve is rough. Searching 61 defects again, with three times the random moves, found a lower state at 7 of their 183 stable charges (4%).", "definitions": "Q is the mass-weighted distance along the straight line from the higher charge's minimum (x = 0) to the lower's (x = 1). A charge's relaxation energy is its energy at the other's structure above its own minimum. Its phonon energy is from the cell's curvature along Q about that minimum, and its Huang–Rhys factor counts the phonons in its relaxation. A barrier on the curves is the least classical energy at which the two states meet, with the carrier at its band's edge. Tunnelling or a crossing off the line can make a real activation energy far lower, and a repulsive centre's field adds to it. Marcus's is (released − λ)²/4λ, for the mean relaxation energy λ, where the two are within twofold. A capture is inverted if it releases more than the final charge's relaxation energy. Light's energies are vertical ones, between the level and that band's edge. They're given where they lie in the gap and both charges keep the carrier on the defect, and don't show that it glows. A width is at half height, for a Gaussian. It takes one vibration along the line for all those in the cell, and so is narrower than they would give wherever soft and stiff ones both take part. A cross-section is for direct capture by many phonons alone, into one final structure, and is the coefficient over √(3kT/m), with the density-of-states mass. It leaves out capture through excited or hydrogen-like states, other vibrations, Auger capture and light, so a real one can be far larger. The carrier is taken to be in its band, though many oxides trap holes by themselves. A host's atom between the sites, with an empty site beside it, has sometimes just swung aside by about 1 Å, with its bonds whole. A small v is a vacancy.", "notes_with_values_in_HSE06_unless_they_name_another_method": ["In this host HSE06 traps a hole with no defect, about 0.24 eV from its band's edge. So a defect binds one only by as much as its level is deeper than that.", "Some of these results are doubtful; see the notes after them."], "band_gap_eV": {"HSE06": 4.21, "DD-r²SCAN": 5.54, "HISS": 5.39, "r²SCAN": 3.02}, "level_above_valence_band_eV": {"HSE06": 0.88, "DD-r²SCAN": 1.38, "HISS": 1.53, "r²SCAN": -0.33}, "distance_between_the_minima_u½Å": {"HSE06": 3.26, "DD-r²SCAN": 3.52, "HISS": 3.69, "r²SCAN": 3.68}, "longest_move_of_an_atom_Å": {"HSE06": 0.45, "DD-r²SCAN": 0.53, "HISS": 0.57, "r²SCAN": 0.5}, "part_of_each_relaxation_energy_from_ions_beyond_the_cell_eV": 0.3, "states": [{"charge": 1, "net_spin_μB": 1, "structure_in_HSE06": "One Mg lies on a 6-fold site of Ga, with 6 O at 1.99 to 2.27 Å. One Zn lies on a 4-fold site of Ga, with 4 O at 1.83 to 2.22 Å. Those two atoms are 3.42 Å apart. Of the host's other atoms, these have drawn together: O–O from 2.81 to 1.46 Å.", "relaxation_is_a_rough_one_from_an_extended_curve_in": "HSE06", "relaxation_energy_eV": {"HSE06": 3.42, "DD-r²SCAN": 1.32, "HISS": 1.76}, "phonon_energy_meV": {"HSE06": 87}, "Huang_Rhys_factor": {"HSE06": 39.0}}, {"charge": 0, "net_spin_μB": 2, "structure_in_HSE06": "One Mg lies on a 6-fold site of Ga, with 6 O at 2.01 to 2.15 Å. One Zn lies on a 4-fold site of Ga, with 4 O at 1.86 to 2.02 Å. Those two atoms are 3.38 Å apart.", "relaxation_is_a_rough_one_from_an_extended_curve_in": "HSE06", "relaxation_energy_eV": {"HSE06": 4.01}, "phonon_energy_meV": {"HSE06": 38}, "Huang_Rhys_factor": {"HSE06": 100.0}}], "electron_capture": {"reaction": "Mg_Ga–Zn_Ga(+1) + e⁻ → Mg_Ga–Zn_Ga(0)", "centre": "attractive", "energy_released_eV": {"HSE06": 3.33, "DD-r²SCAN": 4.16, "HISS": 3.86, "r²SCAN": 3.35}, "barrier_rests_on_an_extended_curve_in": "HSE06", "barrier_on_the_curves_eV": {"HSE06": 0.04}, "Marcus's_barrier_eV": {"HSE06": 0.01}, "absorbed_light_that_frees_the_carrier_eV": {"DD-r²SCAN": 5.48}, "no_cross_section": "No usable electron–phonon coupling was obtained."}, "hole_capture": {"reaction": "Mg_Ga–Zn_Ga(0) + h⁺ → Mg_Ga–Zn_Ga(+1)", "centre": "neutral", "energy_released_eV": {"HSE06": 0.88, "DD-r²SCAN": 1.38, "HISS": 1.53, "r²SCAN": -0.33}, "barrier_rests_on_an_extended_curve_in": "HSE06", "Marcus's_barrier_eV": {"HSE06": 0.54}, "emitted_light_eV": {"DD-r²SCAN": 0.06}, "no_cross_section": "No usable electron–phonon coupling was obtained."}, "agreement_between_methods": {"the_level_lies": {"in the gap's lower half": "HSE06, DD-r²SCAN and HISS", "outside the gap": "r²SCAN"}}, "atoms_in_HSE06": {"orbital_that_takes_the_carrier": "By Löwdin's projections at x = 0.5 and one k-point, which can make like atoms differ, it has 43% on O8 (mostly p) and 38% on O9 (mostly p), and 1% on the half of the atoms that is furthest from the defect.", "bonds_and_near_distances_that_change_most_Å_from_+1_to_0": ["O9–O8 1.463 → 2.299", "O8–Zn1 2.220 → 2.005", "O9–Mg1 2.268 → 2.087", "Ga3–O8 2.179 → 2.001", "Ga1–O9 2.016 → 1.853", "Ga2–O9 2.024 → 1.862"], "columns": "atom | place at x = 0, in Å from the defect's middle | move to x = 1, in Å | moments at x = 0 and 1, in μB | Bader charges likewise", "nearest_atoms": ["Mg1 | 0.70 -0.78 -1.35 | -0.09 0.01 -0.01 | 0.00 0.00 | 1.75 1.75", "Zn1 | -0.70 0.78 1.35 | -0.08 -0.06 -0.01 | 0.01 0.02 | 1.34 1.35", "O1 | -0.54 0.73 3.18 | 0.03 0.00 0.00 | 0.01 0.02 | -1.31 -1.32", "O2 | 0.53 0.79 -0.04 | -0.02 0.02 0.01 | 0.00 0.00 | -1.37 -1.37", "O3 | 0.84 -2.35 -2.56 | 0.06 -0.01 0.00 | 0.00 0.00 | -1.41 -1.40", "O4 | 0.79 0.78 -2.58 | 0.08 0.02 -0.01 | 0.01 0.01 | -1.41 -1.40", "O5 | 2.58 -0.81 -0.65 | -0.04 0.00 0.01 | 0.00 0.00 | -1.40 -1.40", "O6 | -1.93 2.30 0.87 | -0.01 0.01 -0.01 | 0.68 0.66 | -0.87 -0.89", "O7 | 0.46 -2.38 0.03 | -0.03 -0.01 0.02 | 0.00 0.00 | -1.38 -1.38", "O8 | -1.83 -0.84 0.35 | -0.08 0.00 0.44 | 0.00 0.56 | -0.70 -0.96", "O9 | -1.55 -0.82 -1.08 | 0.08 0.02 -0.38 | 0.00 0.35 | -0.75 -1.16", "Ga1 | -2.44 0.79 -1.91 | 0.04 -0.06 -0.03 | 0.00 0.01 | 1.96 1.97", "Ga2 | -2.45 -2.42 -1.95 | 0.06 0.08 -0.02 | 0.00 0.00 | 1.96 1.98", "Ga3 | -3.99 -0.78 0.67 | 0.07 -0.01 0.01 | 0.00 0.01 | 2.04 2.05"]}, "curves_in_HSE06": {"columns": "x | Q in u½Å | the cell's energy in eV above its own minimum, of Mg_Ga–Zn_Ga(+1) | of Mg_Ga–Zn_Ga(0). Brackets mark a point that the curve leaves out, as one charge's electrons are changing their state there or before it, and a dash one that wasn't obtained.", "points": ["-0.39 | -1.28 | 2.670 | (6.395)", "-0.31 | -1.02 | 1.450 | (5.175)", "-0.22 | -0.72 | 0.620 | (4.342)", "-0.17 | -0.55 | 0.327 | (4.047)", "0.00 | 0.00 | 0.000 | (3.618)", "0.25 | 0.82 | 0.380 | 1.837", "0.50 | 1.63 | 1.024 | 0.651", "0.75 | 2.45 | (1.022) | 0.133", "1.00 | 3.26 | (0.906) | 0.000", "1.25 | 4.06 | (1.002) | 0.092", "1.65 | 5.37 | (1.413) | 0.508", "2.17 | 7.09 | (2.171) | 1.286", "2.80 | 9.14 | – | 2.906"]}, "host_crystal": {"primitive_cell_Å": ["0.0000 3.0398 0.0000", "-1.3888 0.0000 5.6410", "6.1283 -1.5199 0.0022"], "supercell_matrix": [[-2, -2, -1], [-4, 1, 0], [1, -1, -2]], "nearest_image_Å": 12.6, "means_over_directions_in_r²SCAN": {"optical_permittivity": 3.78, "static_permittivity": 11.0, "mean_longitudinal_optical_phonon_meV": 80}, "masses_of_one_band_and_valley_in_HSE06": {"electron": {"density_of_states": 0.27, "harmonic_mean": 0.27}, "hole": {"density_of_states": 3.7, "harmonic_mean": 3.6}}}, "notes_on_the_results": {"notes_with_values_in_HSE06_unless_they_name_another_method": ["In r²SCAN the search's lowest Mg_Ga–Zn_Ga(+1) had a net spin of 3 μB, but that method's values here are at HSE06's spin.", "This Mg_Ga–Zn_Ga(0) lies 0.19 eV above the lowest that was found at that charge, and so is metastable. The level between the two charges' lowest states is at 0.69 eV from the valence band's edge.", "In DD-r²SCAN, HISS and r²SCAN the two states didn't keep one localised orbital and their own minima along the line, so there are no curves.", "In r²SCAN the level lies outside the gap, so one of the two charges would give up its carrier to a band."]}, "run_times": ["HSE06 relaxation and search for lower electronic states in our DFT code, 4 runs (170 atoms): 29 to 57 s each on one H100.", "HSE06 in our DFT code: both charges' relaxations, the points of both curves, and the searches for lower electronic states (170 atoms): 377 s on one H100.", "HSE06 relaxation of the perfect supercell, and band edges in the primitive cell, in our DFT code (170 atoms): 19 s on one H200.", "HSE06 electron–phonon couplings with the band edges in our DFT code (170 atoms): 116 s on one H100.", "DD-r²SCAN in our DFT code: both charges' relaxations, the points of both curves, and the searches for lower electronic states (170 atoms): 576 s on one H100.", "DD-r²SCAN relaxation of the perfect supercell, and band edges in the primitive cell, in our DFT code (170 atoms): 17 s on one H200.", "HISS in our DFT code: both charges' relaxations, the points of both curves, and the searches for lower electronic states (170 atoms): 427 s on one H100.", "HISS relaxation of the perfect supercell, and band edges in the primitive cell, in our DFT code (170 atoms): 51 s on one H200.", "r²SCAN in our DFT code: both charges' relaxations, the points of both curves, and the searches for lower electronic states (170 atoms): 1,384 s on 32 vCPUs (AMD EPYC 9755).", "r²SCAN relaxation of the perfect supercell, and band edges in the primitive cell, in our DFT code (170 atoms): 20 s on 32 vCPUs (AMD EPYC)."]}